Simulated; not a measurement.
{"formula": "PbCd2ZnF8", "space_group": "P2/m", "property": "band gap", "method": {"name": "HSE06, without phonons or spin–orbit coupling, but for the values that name the coupling", "program": "dft", "known_error": "In our tests on ten halides of Tl or Pb, HSE06 without spin–orbit coupling missed the measured gap by 0.3 eV on average, either way."}, "notes": ["The change that spin–orbit coupling makes to the gap is from HSE06 made self-consistent with it.", "In our tests on five halides of Tl or Pb, HSE06's gap with the coupling was 0.4 to 1.0 eV narrower than the measured one.", "Coordinates of k are in the reciprocal axes of the conventional cell."], "structure": {"cell": {"a": 5.031, "b": 7.047, "c": 5.112, "beta": 90.72}, "sites": [["Pb", "1a", 0, 0, 0], ["Cd", "2l", 0.5, 0.2659, 0.5], ["Zn", "1b", 0, 0.5, 0], ["F", "2m", 0.3717, 0, 0.7146], ["F", "2n", 0.3089, 0.5, 0.733], ["F", "4o", 0.167, 0.2876, 0.2148]], "relaxed_in": "r²SCAN", "starting_structure": "a calculated one from the Alexandria database"}, "values": {"band_gap_eV": 4.92, "gap_type": "indirect", "valence_top_at": "zone-boundary point k = (0.5, 0.5, 0)", "conduction_bottom_at": "zone-boundary point k = (0, 0, 0.5)", "least_direct_gap_eV": 5.26, "least_direct_gap_at": "zone-boundary point k = (0, 0, 0.5)", "band_gap_with_spin_orbit_eV": 4.74, "least_direct_gap_with_spin_orbit_eV": 5.09}, "ground_state": {"method": "r²SCAN", "program": "dft", "energy_above_hull_meV_per_atom": 64, "band_gap_eV": 3.95, "band_gap_with_spin_orbit_eV": 3.78, "magnetic_order": "none"}, "run_times": {"this_property": ["HSE06 single point with band energies, 2 runs (12 atoms): 17 s (24 k-points, bands at 2 k-points) and 23 s (36 k-points, bands at 6 k-points) on 16 vCPUs (Intel Xeon).", "HSE06+SOC single point with band energies (12 atoms, 24 k-points, bands at 2 k-points): 87 s on 16 vCPUs (Intel Xeon).", "Together these used 34 vCPU-minutes."]}}